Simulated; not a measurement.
{"series": "desorption of a group V dimer, as the strain changes (reaction: 2 Bi (top layer) → Bi₂(g) + a dimer vacancy; crystal: Si; face: (001)-2×1; cover of the other sites: none; at the two atoms of one dimer (bare Bi and bare Bi))", "what_changes": "the strain", "about": "These values are gathered from the members' own records, and the series may have further members that aren't given here. A pair of members is compared in the methods that have both. The methods disagree on it if two put it in opposite orders, each by more than any stated margin, and it's otherwise too close to tell if one is within that margin. Signs are counted likewise. A percentage is null where the mean size is within the margin. Agreement between methods doesn't show that they're right.", "quantities": [{"quantity": "the reaction energy, in eV", "methods_and_checks": ["Plane-wave PAW DFT on slabs in the DFT code, with no zero-point terms. A learned potential proposed the structures, r²SCAN+rVV10 converged them, and any other method is a single point on those. This sort of step hasn't been checked against measurements. Where 17 of our saddles' energies from the gas were set against experiments, mostly for small molecules on silicon and metals, r²SCAN+rVV10 was off by 0.38 eV on average (70% of their mean size), and too low in 16. On the same structures the error was 0.30 eV (55%) in rev-vdW-DF2, 0.28 eV (51%) in RPBE. RPBE has no dispersion term, so can put a state that dispersion binds, as it does a large adsorbed molecule, far too high. The methods' agreement is therefore also counted without it."], "members": [{"member": "strained by −3.0% in its plane", "note": "The program warned of one of its states in rev-vdW-DF2.", "r²SCAN+rVV10": 4.61, "HSE06-D3(BJ)": 5.55, "rev-vdW-DF2": 4.39}, {"member": "none", "note": "Its own record lists a doubt. The program warned of one of its states in RPBE.", "r²SCAN+rVV10": 5.56, "HSE06-D3(BJ)": 6.34, "rev-vdW-DF2": 5.1, "RPBE": 4.24}, {"member": "strained by +3.0% in its plane", "note": "Its own record lists a doubt.", "r²SCAN+rVV10": 5.96, "HSE06-D3(BJ)": 6.5, "rev-vdW-DF2": 5.47, "RPBE": 4.71}]}]}